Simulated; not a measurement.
{"formula": "BaYAuSeS2", "space_group": "Cmcm", "property": "orbital make-up of the electronic states", "method": {"name": "r²SCAN+rVV10, with Löwdin's projections of the states", "program": "our DFT code", "known_error": "In our tests on 61 crystals, our DFT code and VASP agreed within 0.05 eV on a centre and 1 point on a share nine times in ten, but another choice of orbitals often changes a share by 10 to 60% of itself, and typically moves a centre by 0.1 eV, or by 0.3 for an early metal's d and 0.7 for a metal's p."}, "notes": ["Our DFT code projects the states on free atoms' orbitals, made orthogonal by Löwdin's method, and our own script averages over energy, so counts and shares are approximate.", "A shell's centre is the mean energy of the middle 80% of its filled states, over all its element's atoms, and its marks are the means around their 10% and 90% points. Its count includes its share of the bonds, so a formally empty shell has one too.", "Energies are from the valence-band top, and states are counted down to −12 eV, or −17 for Ba 5p, Y 4d, Se 4p and S 3p. A shell may have gaps between its marks, so its centre is a mean and needn't be a level. Weight in a distant band can pull a mark far out, and the centre too.", "The shares of the highest filled and the lowest empty state are means over any states that are degenerate with them. Those within 0.3 eV can differ, since a flatter band nearby can outweigh that state.", "The rest of the states lies in shells that aren't named, such as most elements' outer s, or in no orbital, as between the atoms. Most metals' empty p shells aren't projected on, so their neighbours' counts and shares take in part of that weight.", "The empty d shell of Ba is projected on for the shares, and not for the counts.", "The d shells of Ba and Y are wide enough to take in part of the neighbours' states, so their weight in the filled states can be too high.", "These states are calculated without spin–orbit coupling, which would split Au 5d, Ba 5p and Se 4p.", "The remaining notes are on the crystal's structure and ground state.", "The gap in r²SCAN+rVV10 is typically 20 to 30% too narrow, by our tests."], "values": {"filled_shells": {"Ba 5p": {"electrons_per_atom": 6.0, "centre_eV": -12.88, "lower_mark_eV": -13.7, "upper_mark_eV": -12.1}, "Y 4d": {"electrons_per_atom": 1.9, "centre_eV": null, "lower_mark_eV": null, "upper_mark_eV": -1.2}, "Au 5d": {"electrons_per_atom": 9.6, "centre_eV": -3.87, "lower_mark_eV": -4.9, "upper_mark_eV": -1.2}, "Se 4p": {"electrons_per_atom": 4.9, "centre_eV": -2.72, "lower_mark_eV": -5.0, "upper_mark_eV": -0.6}, "S 3p": {"electrons_per_atom": 5.0, "centre_eV": -2.57, "lower_mark_eV": -4.8, "upper_mark_eV": -0.8}}, "shares_within_0.3_eV_of_the_valence_band_top_percent": {"Se 4p": 42, "S 3p": 29, "Au 5d": 21, "Ba 5d": 3, "Y 4d": 2, "the rest": 3}, "shares_within_0.3_eV_of_the_conduction_band_bottom_percent": {"Y 4d": 46, "Ba 5d": 35, "S 3p": 5, "Au 5d": 4, "Se 4p": 1, "the rest": 9}, "shares_of_the_highest_filled_state_percent": {"Se 4p": 45, "S 3p": 31, "Au 5d": 18, "Ba 5d": 4, "the rest": 1}, "shares_of_the_lowest_empty_state_percent": {"Y 4d": 47, "Ba 5d": 33, "Au 5d": 6, "S 3p": 4, "Se 4p": 2, "the rest": 9}}, "structure": {"cell": {"a": 4.108, "b": 13.908, "c": 10.513}, "sites": [["Ba", "4c", 0, 0.2426, 0.25], ["Y", "4a", 0, 0, 0], ["Au", "4c", 0, 0.5399, 0.25], ["Se", "4c", 0, 0.9173, 0.25], ["S", "8f", 0, 0.3676, 0.5504]], "relaxed_in": "r²SCAN+rVV10", "starting_structure": "a calculated one from the Open Quantum Materials Database"}, "ground_state": {"method": "r²SCAN+rVV10", "program": "our DFT code", "energy_above_hull_meV_per_atom": 80, "magnetic_order": "none"}, "notes_on_the_results": {"notes": ["Part of Y 4d lies far down, among the s bands, which pull its lower mark down to −11.6 eV, and can pull its centre too, which comes out at −3.61 eV, so neither is given as a value.", "The highest energy at which Ba 5p holds most of the states is −12.68 eV, with no empty range between that and the next filled states."]}, "run_times": {"this_property": ["Our DFT code, r²SCAN+rVV10 single point with density of states, 2 runs (12 atoms, 147 k-points, 1,176-point k-mesh for the density of states): 39 to 46 s each on 16 vCPUs (AMD EPYC).", "Of these, the runs added for the analysis of the shells (methods run: r²SCAN+rVV10) used 12 vCPU-minutes.", "Of these, the runs added for the analysis of the band edges (methods run: r²SCAN+rVV10) used 10 vCPU-minutes.", "A calculation may also rest on runs that weren't added for it."]}}